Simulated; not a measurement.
{"material": "amorphous Sc₀.₈Ba₀.₂O₁.₄ on 4H-SiC", "family": "amorphous insulators on GaN and silicon carbide", "design": {"channel": "4H-SiC", "host": "Sc", "guest": "Ba", "share": 0.2, "nitrogen": 0}, "what": "one periodic stack of amorphous Sc₀.₈Ba₀.₂O₁.₄ and 4H-SiC(0001), with two interfaces", "formula": "Ba8Sc32C120H24O68Si120", "method": "Quenched from the melt with the learned potential PET-MAD, and partly relaxed in r²SCAN with the channel's inner planes held. The barriers use this stack's line-up, HSE06 edges for the channel, and dielectric-dependent PBE0 edges for the vibrating glass. The channel is two mirrored halves, whose backs are capped with hydrogen and face each other across a gap.", "check_against_measurements": {"summary": "Barriers for holes were compared with 18 photoemission values from three groups, mostly of simple oxides on GaN. A change of insulator within one group's values was 0.63 eV off, against 1.03 eV for predicting no change, but among the metal oxides alone it was hardly better than predicting no change. Barriers for electrons failed the same check (1.6 eV off, no better than no change), and oxynitrides, the interface's own dipole and the other properties are unchecked.", "properties": {"barrier for holes": {"bar": "missed, with an error in a change of 0.63 eV, where 0.5 was allowed and predicting no change gives 1.03", "least_change_taken_as_resolved": "0.65 eV"}}, "failed": {"barrier for electrons": "an error in a change of 1.63 eV, against a bar of 0.50 and 1.60 for predicting no change"}}, "known_limit": "Against 12 measured cases on GaN and SiC, ten of this method's conduction edges were within about 0.8 eV, as often high as low. MgO's was about 3 eV too low, and that of an oxide of Al and Ti 1.5 eV too high. So a change in the barrier for electrons between insulators was no better than predicting none.", "caveats": ["By our own rule, a cell is partly crystallised if its cations' strongest Bragg peak is over half a perfect crystal's. Glassy ones have 0.15 to 0.4 of it, and some lie between.", "The hybrid's gaps of these glasses can miss those of real films by about 2 eV either way. Silica's is 9.9 eV against a measured 8.9 (Afanas'ev and Stesmans, 2000), and MgO's barriers on GaN are 2.3 eV for holes and 0.1 for electrons, against a measured 1.2 and 2.8 (Supardan and colleagues, 2019)."], "quench_ps": 13.8, "partly_crystallised": false, "strongest_bragg_peak_of_the_cations": 0.335, "barriers_ev": {"electrons": 0.513, "holes": 1.958}, "r2scan_gap_at_one_k_point_ev": 1.783, "largest_force_left_ev_angstrom": 0.067, "structure_from_learned_potential": {"lattice_angstrom": [[9.228, 5.328, 0.0], [-9.228, 5.328, 0.0], [0.0, 0.0, 46.593]], "sites_fractional": [["Si", 0.9999, 0.5029, 0.5895], ["Si", 0.1705, 0.8361, 0.5896], ["Si", 0.999, 0.001, 0.59], ["Si", 0.1651, 0.3355, 0.5882], ["Si", 0.3326, 0.6685, 0.5881], ["Si", 0.3321, 0.1686, 0.5892], ["Si", 0.4997, 0.5025, 0.5875], ["Si", 0.6666, 0.8346, 0.5894], ["Si", 0.5012, 0.0043, 0.5886], ["Si", 0.6657, 0.3355, 0.5879], ["Si", 0.83, 0.666, 0.5894], ["Si", 0.8314, 0.1686, 0.5891], ["C", 0.1661, 0.6683, 0.5748], ["C", 0.3342, 0.003, 0.5749], ["C", 0.1644, 0.1678, 0.5751], ["C", 0.3315, 0.5002, 0.5742], ["C", 0.5006, 0.836, 0.5751], ["C", 0.4986, 0.3347, 0.5745], ["C", 0.6662, 0.6689, 0.5745], ["C", 0.8336, 0.0023, 0.5754], ["C", 0.6673, 0.1688, 0.5744], ["C", 0.8334, 0.5018, 0.5748], ["C", 0.0003, 0.8347, 0.5761], ["C", 0.9985, 0.3345, 0.5752], ["Si", 0.1668, 0.667, 0.5345], ["Si", 0.3334, 0.0005, 0.5346], ["Si", 0.166, 0.1665, 0.5347], ["Si", 0.3328, 0.5004, 0.5341], ["Si", 0.4996, 0.8333, 0.5346], ["Si", 0.4996, 0.3333, 0.5343], ["Si", 0.6669, 0.6673, 0.5344], ["Si", 0.8335, 0.0004, 0.5348], ["Si", 0.6669, 0.1669, 0.5343], ["Si", 0.8336, 0.5005, 0.5346], ["Si", 0.0, 0.8336, 0.5351], ["Si", 0.9994, 0.3333, 0.5346], ["C", 0.1667, 0.5, 0.5207], ["C", 0.3333, 0.8333, 0.5207], ["C", 0.1667, 1.0, 0.5207], ["C", 0.3333, 0.3333, 0.5207], ["C", 0.5, 0.6667, 0.5207], ["C", 0.5, 0.1667, 0.5207], ["C", 0.6667, 0.5, 0.5207], ["C", 0.8333, 0.8333, 0.5207], ["C", 0.6667, 1.0, 0.5207], ["C", 0.8333, 0.3333, 0.5207], ["C", 0.0, 0.6667, 0.5207], ["C", 0.0, 0.1667, 0.5207], ["Si", 0.1667, 0.5, 0.4801], ["Si", 0.3333, 0.8333, 0.4801], ["Si", 0.1667, 1.0, 0.4801], ["Si", 0.3333, 0.3333, 0.4801], ["Si", 0.5, 0.6667, 0.4801], ["Si", 0.5, 0.1667, 0.4801], ["Si", 0.6667, 0.5, 0.4801], ["Si", 0.8333, 0.8333, 0.4801], ["Si", 0.6667, 1.0, 0.4801], ["Si", 0.8333, 0.3333, 0.4801], ["Si", 0.0, 0.6667, 0.4801], ["Si", 0.0, 0.1667, 0.4801], ["C", 0.1667, 0.6667, 0.4665], ["C", 0.3333, 0.0, 0.4665], ["C", 0.1667, 0.1667, 0.4665], ["C", 0.3333, 0.5, 0.4665], ["C", 0.5, 0.8333, 0.4665], ["C", 0.5, 0.3333, 0.4665], ["C", 0.6667, 0.6667, 0.4665], ["C", 0.8333, 0.0, 0.4665], ["C", 0.6667, 0.1667, 0.4665], ["C", 0.8333, 0.5, 0.4665], ["C", 0.0, 0.8333, 0.4665], ["C", 0.0, 0.3333, 0.4665], ["Si", 0.1667, 0.6667, 0.426], ["Si", 0.3333, 0.0, 0.426], ["Si", 0.1667, 0.1667, 0.426], ["Si", 0.3333, 0.5, 0.426], ["Si", 0.5, 0.8333, 0.426], ["Si", 0.5, 0.3333, 0.426], ["Si", 0.6667, 0.6667, 0.426], ["Si", 0.8333, 0.0, 0.426], ["Si", 0.6667, 0.1667, 0.426], ["Si", 0.8333, 0.5, 0.426], ["Si", 0.0, 0.8333, 0.426], ["Si", 0.0, 0.3333, 0.426], ["C", 1.0, 0.5, 0.4126], ["C", 0.1667, 0.8333, 0.4126], ["C", 0.0, 0.0, 0.4126], ["C", 0.1667, 0.3333, 0.4126], ["C", 0.3333, 0.6667, 0.4126], ["C", 0.3333, 0.1667, 0.4126], ["C", 0.5, 0.5, 0.4126], ["C", 0.6667, 0.8333, 0.4126], ["C", 0.5, 1.0, 0.4126], ["C", 0.6667, 0.3333, 0.4126], ["C", 0.8333, 0.6667, 0.4126], ["C", 0.8333, 0.1667, 0.4126], ["Si", 1.0, 0.5, 0.372], ["Si", 0.1667, 0.8333, 0.372], ["Si", 0.0, 0.0, 0.372], ["Si", 0.1667, 0.3333, 0.372], ["Si", 0.3333, 0.6667, 0.372], ["Si", 0.3333, 0.1667, 0.372], ["Si", 0.5, 0.5, 0.372], ["Si", 0.6667, 0.8333, 0.372], ["Si", 0.5, 1.0, 0.372], ["Si", 0.6667, 0.3333, 0.372], ["Si", 0.8333, 0.6667, 0.372], ["Si", 0.8333, 0.1667, 0.372], ["C", 0.1667, 0.6667, 0.3585], ["C", 0.3333, 0.0, 0.3585], ["C", 0.1667, 0.1667, 0.3585], ["C", 0.3333, 0.5, 0.3585], ["C", 0.5, 0.8333, 0.3585], ["C", 0.5, 0.3333, 0.3585], ["C", 0.6667, 0.6667, 0.3585], ["C", 0.8333, 0.0, 0.3585], ["C", 0.6667, 0.1667, 0.3585], ["C", 0.8333, 0.5, 0.3585], ["C", 0.0, 0.8333, 0.3585], ["C", 0.0, 0.3333, 0.3585], ["H", 0.1667, 0.6667, 0.3355], ["H", 0.3333, 0.0, 0.3355], ["H", 0.1667, 0.1667, 0.3355], ["H", 0.3333, 0.5, 0.3355], ["H", 0.5, 0.8333, 0.3355], ["H", 0.5, 0.3333, 0.3355], ["H", 0.6667, 0.6667, 0.3355], ["H", 0.8333, 0.0, 0.3355], ["H", 0.6667, 0.1667, 0.3355], ["H", 0.8333, 0.5, 0.3355], ["H", 0.0, 0.8333, 0.3355], ["H", 0.0, 0.3333, 0.3355], ["Si", 0.007, 0.5026, 0.0002], ["Si", 0.1639, 0.8383, 0.0013], ["Si", 0.9954, 0.0003, 0.9988], ["Si", 0.1702, 0.3376, 0.998], ["Si", 0.3357, 0.6679, 0.0009], ["Si", 0.3343, 0.1676, 0.0074], ["Si", 0.4994, 0.5024, 0.9983], ["Si", 0.6658, 0.8309, 0.9995], ["Si", 0.4982, 0.9975, 0.9985], ["Si", 0.6763, 0.3382, 0.9983], ["Si", 0.8354, 0.6686, 0.0007], ["Si", 0.8313, 0.1651, 0.9977], ["C", 0.1698, 0.6722, 0.0139], ["C", 0.3346, 0.0011, 0.0144], ["C", 0.1658, 0.167, 0.0125], ["C", 0.3348, 0.5004, 0.0137], ["C", 0.502, 0.8349, 0.0136], ["C", 0.5036, 0.3359, 0.0118], ["C", 0.6664, 0.6649, 0.0132], ["C", 0.8317, 0.0001, 0.0131], ["C", 0.6655, 0.1668, 0.0121], ["C", 0.8379, 0.503, 0.0137], ["C", 0.998, 0.8366, 0.014], ["C", 0.0006, 0.3315, 0.0124], ["Si", 0.1669, 0.6673, 0.0541], ["Si", 0.3339, 0.9996, 0.055], ["Si", 0.1654, 0.1667, 0.0543], ["Si", 0.3336, 0.5004, 0.0538], ["Si", 0.501, 0.834, 0.0539], ["Si", 0.5016, 0.3347, 0.0541], ["Si", 0.6663, 0.6666, 0.0538], ["Si", 0.8326, 0.9999, 0.0535], ["Si", 0.6671, 0.1666, 0.0531], ["Si", 0.8344, 0.5003, 0.0539], ["Si", 0.9989, 0.8335, 0.0542], ["Si", 0.9999, 0.3328, 0.0532], ["C", 0.1667, 0.5, 0.0674], ["C", 0.3333, 0.8333, 0.0674], ["C", 0.1667, 1.0, 0.0674], ["C", 0.3333, 0.3333, 0.0674], ["C", 0.5, 0.6667, 0.0674], ["C", 0.5, 0.1667, 0.0674], ["C", 0.6667, 0.5, 0.0674], ["C", 0.8333, 0.8333, 0.0674], ["C", 0.6667, 1.0, 0.0674], ["C", 0.8333, 0.3333, 0.0674], ["C", 0.0, 0.6667, 0.0674], ["C", 0.0, 0.1667, 0.0674], ["Si", 0.1667, 0.5, 0.1081], ["Si", 0.3333, 0.8333, 0.1081], ["Si", 0.1667, 1.0, 0.1081], ["Si", 0.3333, 0.3333, 0.1081], ["Si", 0.5, 0.6667, 0.1081], ["Si", 0.5, 0.1667, 0.1081], ["Si", 0.6667, 0.5, 0.1081], ["Si", 0.8333, 0.8333, 0.1081], ["Si", 0.6667, 1.0, 0.1081], ["Si", 0.8333, 0.3333, 0.1081], ["Si", 0.0, 0.6667, 0.1081], ["Si", 0.0, 0.1667, 0.1081], ["C", 0.1667, 0.6667, 0.1216], ["C", 0.3333, 0.0, 0.1216], ["C", 0.1667, 0.1667, 0.1216], ["C", 0.3333, 0.5, 0.1216], ["C", 0.5, 0.8333, 0.1216], ["C", 0.5, 0.3333, 0.1216], ["C", 0.6667, 0.6667, 0.1216], ["C", 0.8333, 0.0, 0.1216], ["C", 0.6667, 0.1667, 0.1216], ["C", 0.8333, 0.5, 0.1216], ["C", 0.0, 0.8333, 0.1216], ["C", 0.0, 0.3333, 0.1216], ["Si", 0.1667, 0.6667, 0.1621], ["Si", 0.3333, 0.0, 0.1621], ["Si", 0.1667, 0.1667, 0.1621], ["Si", 0.3333, 0.5, 0.1621], ["Si", 0.5, 0.8333, 0.1621], ["Si", 0.5, 0.3333, 0.1621], ["Si", 0.6667, 0.6667, 0.1621], ["Si", 0.8333, 0.0, 0.1621], ["Si", 0.6667, 0.1667, 0.1621], ["Si", 0.8333, 0.5, 0.1621], ["Si", 0.0, 0.8333, 0.1621], ["Si", 0.0, 0.3333, 0.1621], ["C", 1.0, 0.5, 0.1755], ["C", 0.1667, 0.8333, 0.1755], ["C", 0.0, 0.0, 0.1755], ["C", 0.1667, 0.3333, 0.1755], ["C", 0.3333, 0.6667, 0.1755], ["C", 0.3333, 0.1667, 0.1755], ["C", 0.5, 0.5, 0.1755], ["C", 0.6667, 0.8333, 0.1755], ["C", 0.5, 1.0, 0.1755], ["C", 0.6667, 0.3333, 0.1755], ["C", 0.8333, 0.6667, 0.1755], ["C", 0.8333, 0.1667, 0.1755], ["Si", 1.0, 0.5, 0.2162], ["Si", 0.1667, 0.8333, 0.2162], ["Si", 0.0, 0.0, 0.2162], ["Si", 0.1667, 0.3333, 0.2162], ["Si", 0.3333, 0.6667, 0.2162], ["Si", 0.3333, 0.1667, 0.2162], ["Si", 0.5, 0.5, 0.2162], ["Si", 0.6667, 0.8333, 0.2162], ["Si", 0.5, 1.0, 0.2162], ["Si", 0.6667, 0.3333, 0.2162], ["Si", 0.8333, 0.6667, 0.2162], ["Si", 0.8333, 0.1667, 0.2162], ["C", 0.1667, 0.6667, 0.2297], ["C", 0.3333, 0.0, 0.2297], ["C", 0.1667, 0.1667, 0.2297], ["C", 0.3333, 0.5, 0.2297], ["C", 0.5, 0.8333, 0.2297], ["C", 0.5, 0.3333, 0.2297], ["C", 0.6667, 0.6667, 0.2297], ["C", 0.8333, 0.0, 0.2297], ["C", 0.6667, 0.1667, 0.2297], ["C", 0.8333, 0.5, 0.2297], ["C", 0.0, 0.8333, 0.2297], ["C", 0.0, 0.3333, 0.2297], ["H", 0.1667, 0.6667, 0.2527], ["H", 0.3333, 0.0, 0.2527], ["H", 0.1667, 0.1667, 0.2527], ["H", 0.3333, 0.5, 0.2527], ["H", 0.5, 0.8333, 0.2527], ["H", 0.5, 0.3333, 0.2527], ["H", 0.6667, 0.6667, 0.2527], ["H", 0.8333, 0.0, 0.2527], ["H", 0.6667, 0.1667, 0.2527], ["H", 0.8333, 0.5, 0.2527], ["H", 0.0, 0.8333, 0.2527], ["H", 0.0, 0.3333, 0.2527], ["O", 0.0595, 0.7206, 0.92], ["O", 0.1641, 0.8804, 0.8415], ["Sc", 0.1806, 0.1812, 0.6498], ["O", 0.5027, 0.6215, 0.7306], ["Sc", 0.8387, 0.3944, 0.7901], ["O", 0.4388, 0.308, 0.7443], ["Sc", 0.0803, 0.2694, 0.8249], ["O", 0.8215, 0.3376, 0.6734], ["O", 0.1674, 0.0518, 0.6842], ["O", 0.1798, 0.3125, 0.7841], ["O", 0.7439, 0.5754, 0.8475], ["Sc", 0.0671, 0.0809, 0.7696], ["O", 0.4712, 0.6723, 0.6773], ["O", 0.2128, 0.3777, 0.9002], ["Sc", 0.2225, 0.0714, 0.8227], ["Sc", 0.4863, 0.791, 0.8921], ["O", 0.005, 0.5026, 0.624], ["Sc", 0.3206, 0.5054, 0.9366], ["O", 0.8184, 0.6576, 0.6238], ["Sc", 0.6511, 0.1844, 0.65], ["O", 0.3445, 0.3647, 0.6749], ["O", 0.3272, 0.7507, 0.8587], ["Ba", 0.367, 0.8471, 0.662], ["O", 0.9907, 0.1698, 0.6709], ["O", 0.1869, 0.4797, 0.8365], ["O", 0.3197, 0.1695, 0.6236], ["Sc", 0.9971, 0.3639, 0.6542], ["O", 0.04, 0.5994, 0.8673], ["O", 0.1879, 0.3443, 0.9639], ["Sc", 0.0214, 0.8786, 0.9345], ["O", 0.3806, 0.0374, 0.7311], ["Ba", 0.8451, 0.8428, 0.8529], ["Sc", 0.4285, 0.7046, 0.7612], ["Sc", 0.8862, 0.5385, 0.9422], ["O", 0.9141, 0.4075, 0.7524], ["O", 0.0212, 0.5118, 0.9657], ["Sc", 0.8196, 0.491, 0.8719], ["O", 0.4233, 0.279, 0.8041], ["Sc", 0.185, 0.8314, 0.8831], ["O", 0.8201, 0.876, 0.6878], ["Sc", 0.3613, 0.1783, 0.7059], ["O", 0.2267, 0.022, 0.7819], ["Sc", 0.3134, 0.491, 0.7069], ["O", 0.6652, 0.9811, 0.904], ["O", 0.8433, 0.6747, 0.9648], ["Ba", 0.4802, 0.464, 0.8559], ["O", 0.1548, 0.2721, 0.7243], ["O", 0.5115, 0.0154, 0.6233], ["O", 0.8155, 0.1471, 0.963], ["Sc", 0.4352, 0.1491, 0.7684], ["Sc", 0.1531, 0.6833, 0.8253], ["Ba", 0.9976, 0.7813, 0.6594], ["O", 0.9981, 0.0066, 0.6257], ["O", 0.5003, 0.5052, 0.9633], ["Sc", 0.4002, 0.4086, 0.7778], ["O", 0.2794, 0.6473, 0.9127], ["O", 0.7186, 0.2746, 0.868], ["O", 0.6439, 0.1922, 0.7768], ["Sc", 0.4702, 0.7658, 0.8248], ["O", 0.5068, 0.6204, 0.911], ["O", 0.4678, 0.9781, 0.9644], ["Sc", 0.719, 0.0522, 0.7799], ["O", 0.8812, 0.2557, 0.8133], ["O", 0.9874, 0.0024, 0.9639], ["O", 0.6585, 0.3304, 0.6225], ["Sc", 0.7833, 0.9799, 0.9374], ["O", 0.6471, 0.9943, 0.6784], ["Sc", 0.6231, 0.8115, 0.7052], ["O", 0.4919, 0.5075, 0.6221], ["O", 0.1684, 0.344, 0.6241], ["O", 0.1851, 0.5103, 0.6744], ["Sc", 0.7661, 0.1413, 0.8493], ["Ba", 0.1304, 0.7786, 0.7539], ["Sc", 0.1799, 0.5297, 0.8771], ["O", 0.6987, 0.3599, 0.9639], ["O", 0.9055, 0.1299, 0.7571], ["Ba", 0.7029, 0.1934, 0.7189], ["O", 0.6729, 0.8443, 0.6239], ["Ba", 0.6322, 0.4803, 0.6624], ["O", 0.3212, 0.7652, 0.7951], ["Sc", 0.3457, 0.5222, 0.6466], ["O", 0.2265, 0.2226, 0.8504], ["O", 0.1221, 0.9933, 0.8987], ["Sc", 0.1208, 0.1766, 0.8862], ["Sc", 0.6667, 0.6414, 0.9339], ["O", 0.3642, 0.9217, 0.9069], ["O", 0.0138, 0.9393, 0.739], ["O", 0.9851, 0.5967, 0.8], ["Sc", 0.0087, 0.0625, 0.7067], ["O", 0.0248, 0.0484, 0.812], ["O", 0.5978, 0.9032, 0.748], ["Sc", 0.0727, 0.3579, 0.7519], ["O", 0.6644, 0.8177, 0.9644], ["O", 0.4749, 0.6142, 0.7954], ["Ba", 0.5836, 0.1689, 0.9214], ["O", 0.5688, 0.7378, 0.858], ["O", 0.7397, 0.5073, 0.9111], ["Sc", 0.806, 0.9935, 0.6518], ["O", 0.3355, 0.6659, 0.9661], ["O", 0.1827, 0.8351, 0.624], ["O", 0.8269, 0.1722, 0.6249], ["O", 0.6513, 0.9678, 0.8201], ["O", 0.5196, 0.2029, 0.6804], ["O", 0.2354, 0.5636, 0.7417], ["Sc", 0.2815, 0.7963, 0.9419], ["O", 0.1641, 0.8615, 0.9669], ["O", 0.9501, 0.1587, 0.8638], ["O", 0.8293, 0.8342, 0.9173]]}, "structure_after_r2scan": {"lattice_angstrom": [[9.228, 5.328, 0.0], [-9.228, 5.328, 0.0], [0.0, 0.0, 46.593]], "sites_fractional": [["Si", 0.9981, 0.4988, 0.5895], ["Si", 0.171, 0.8363, 0.5899], ["Si", 0.9987, 0.9991, 0.5898], ["Si", 0.1627, 0.3323, 0.5884], ["Si", 0.332, 0.6683, 0.5797], ["Si", 0.3322, 0.1682, 0.5892], ["Si", 0.5017, 0.503, 0.5877], ["Si", 0.6684, 0.833, 0.5893], ["Si", 0.4996, 0.0039, 0.589], ["Si", 0.6652, 0.3339, 0.5879], ["Si", 0.8301, 0.6641, 0.5894], ["Si", 0.8307, 0.1663, 0.5891], ["C", 0.1643, 0.6669, 0.5746], ["C", 0.3338, 0.0021, 0.5751], ["C", 0.1646, 0.167, 0.5753], ["C", 0.331, 0.4993, 0.5745], ["C", 0.5008, 0.8354, 0.5753], ["C", 0.4986, 0.3348, 0.5748], ["C", 0.6666, 0.668, 0.5745], ["C", 0.8332, 0.0008, 0.5755], ["C", 0.6663, 0.1669, 0.5746], ["C", 0.8334, 0.5001, 0.575], ["C", 0.0006, 0.8331, 0.5763], ["C", 0.998, 0.3326, 0.5753], ["Si", 0.1652, 0.6667, 0.5336], ["Si", 0.3333, 0.001, 0.5347], ["Si", 0.1654, 0.166, 0.5347], ["Si", 0.3326, 0.499, 0.5333], ["Si", 0.5009, 0.8345, 0.5336], ["Si", 0.5001, 0.3335, 0.5345], ["Si", 0.6675, 0.667, 0.5344], ["Si", 0.834, 0.0002, 0.5348], ["Si", 0.6666, 0.1669, 0.5344], ["Si", 0.8332, 0.4997, 0.5347], ["Si", 0.0002, 0.8337, 0.5352], ["Si", 0.9987, 0.3322, 0.5346], ["C", 0.1667, 0.5, 0.5207], ["C", 0.3333, 0.8333, 0.5207], ["C", 0.1667, 1.0, 0.5207], ["C", 0.3333, 0.3333, 0.5207], ["C", 0.5, 0.6667, 0.5207], ["C", 0.5, 0.1667, 0.5207], ["C", 0.6667, 0.5, 0.5207], ["C", 0.8333, 0.8333, 0.5207], ["C", 0.6667, 1.0, 0.5207], ["C", 0.8333, 0.3333, 0.5207], ["C", 0.0, 0.6667, 0.5207], ["C", 0.0, 0.1667, 0.5207], ["Si", 0.1667, 0.5, 0.4801], ["Si", 0.3333, 0.8333, 0.4801], ["Si", 0.1667, 1.0, 0.4801], ["Si", 0.3333, 0.3333, 0.4801], ["Si", 0.5, 0.6667, 0.4801], ["Si", 0.5, 0.1667, 0.4801], ["Si", 0.6667, 0.5, 0.4801], ["Si", 0.8333, 0.8333, 0.4801], ["Si", 0.6667, 1.0, 0.4801], ["Si", 0.8333, 0.3333, 0.4801], ["Si", 0.0, 0.6667, 0.4801], ["Si", 0.0, 0.1667, 0.4801], ["C", 0.1667, 0.6667, 0.4665], ["C", 0.3333, 0.0, 0.4665], ["C", 0.1667, 0.1667, 0.4665], ["C", 0.3333, 0.5, 0.4665], ["C", 0.5, 0.8333, 0.4665], ["C", 0.5, 0.3333, 0.4665], ["C", 0.6667, 0.6667, 0.4665], ["C", 0.8333, 0.0, 0.4665], ["C", 0.6667, 0.1667, 0.4665], ["C", 0.8333, 0.5, 0.4665], ["C", 0.0, 0.8333, 0.4665], ["C", 0.0, 0.3333, 0.4665], ["Si", 0.1667, 0.6667, 0.426], ["Si", 0.3333, 0.0, 0.426], ["Si", 0.1667, 0.1667, 0.426], ["Si", 0.3333, 0.5, 0.426], ["Si", 0.5, 0.8333, 0.426], ["Si", 0.5, 0.3333, 0.426], ["Si", 0.6667, 0.6667, 0.426], ["Si", 0.8333, 0.0, 0.426], ["Si", 0.6667, 0.1667, 0.426], ["Si", 0.8333, 0.5, 0.426], ["Si", 0.0, 0.8333, 0.426], ["Si", 0.0, 0.3333, 0.426], ["C", 1.0, 0.5, 0.4126], ["C", 0.1667, 0.8333, 0.4126], ["C", 0.0, 0.0, 0.4126], ["C", 0.1667, 0.3333, 0.4126], ["C", 0.3333, 0.6667, 0.4126], ["C", 0.3333, 0.1667, 0.4126], ["C", 0.5, 0.5, 0.4126], ["C", 0.6667, 0.8333, 0.4126], ["C", 0.5, 1.0, 0.4126], ["C", 0.6667, 0.3333, 0.4126], ["C", 0.8333, 0.6667, 0.4126], ["C", 0.8333, 0.1667, 0.4126], ["Si", 1.0, 0.5, 0.372], ["Si", 0.1667, 0.8333, 0.372], ["Si", 0.0, 0.0, 0.372], ["Si", 0.1667, 0.3333, 0.372], ["Si", 0.3333, 0.6667, 0.372], ["Si", 0.3333, 0.1667, 0.372], ["Si", 0.5, 0.5, 0.372], ["Si", 0.6667, 0.8333, 0.372], ["Si", 0.5, 1.0, 0.372], ["Si", 0.6667, 0.3333, 0.372], ["Si", 0.8333, 0.6667, 0.372], ["Si", 0.8333, 0.1667, 0.372], ["C", 0.1667, 0.6667, 0.3585], ["C", 0.3333, 0.0, 0.3585], ["C", 0.1667, 0.1667, 0.3585], ["C", 0.3333, 0.5, 0.3585], ["C", 0.5, 0.8333, 0.3585], ["C", 0.5, 0.3333, 0.3585], ["C", 0.6667, 0.6667, 0.3585], ["C", 0.8333, 0.0, 0.3585], ["C", 0.6667, 0.1667, 0.3585], ["C", 0.8333, 0.5, 0.3585], ["C", 0.0, 0.8333, 0.3585], ["C", 0.0, 0.3333, 0.3585], ["H", 0.1667, 0.6667, 0.3355], ["H", 0.3333, 0.0, 0.3355], ["H", 0.1667, 0.1667, 0.3355], ["H", 0.3333, 0.5, 0.3355], ["H", 0.5, 0.8333, 0.3355], ["H", 0.5, 0.3333, 0.3355], ["H", 0.6667, 0.6667, 0.3355], ["H", 0.8333, 0.0, 0.3355], ["H", 0.6667, 0.1667, 0.3355], ["H", 0.8333, 0.5, 0.3355], ["H", 0.0, 0.8333, 0.3355], ["H", 0.0, 0.3333, 0.3355], ["Si", 0.0064, 0.5, 0.0001], ["Si", 0.1639, 0.8359, 0.0012], ["Si", 0.9957, 0.9983, 0.9987], ["Si", 0.1691, 0.3345, 0.9982], ["Si", 0.3353, 0.6651, 0.001], ["Si", 0.3336, 0.1657, 0.0072], ["Si", 0.4986, 0.4999, 0.9988], ["Si", 0.6654, 0.8286, 0.9993], ["Si", 0.4968, 0.9944, 0.9986], ["Si", 0.6746, 0.3351, 0.9983], ["Si", 0.8351, 0.666, 0.0006], ["Si", 0.8299, 0.1624, 0.9973], ["C", 0.1695, 0.6698, 0.0137], ["C", 0.3338, 0.9994, 0.0143], ["C", 0.1651, 0.1649, 0.0126], ["C", 0.3338, 0.498, 0.0138], ["C", 0.5017, 0.8325, 0.0135], ["C", 0.5031, 0.3338, 0.012], ["C", 0.6665, 0.6633, 0.0131], ["C", 0.8314, 0.9982, 0.0127], ["C", 0.6647, 0.1643, 0.0119], ["C", 0.8372, 0.5006, 0.0135], ["C", 0.9979, 0.8344, 0.0138], ["C", 0.9994, 0.3291, 0.0122], ["Si", 0.1668, 0.667, 0.054], ["Si", 0.3337, 0.9995, 0.0549], ["Si", 0.1653, 0.1661, 0.0543], ["Si", 0.3334, 0.4999, 0.0539], ["Si", 0.5011, 0.8336, 0.0538], ["Si", 0.5012, 0.334, 0.0542], ["Si", 0.6663, 0.6663, 0.0537], ["Si", 0.8325, 0.9995, 0.0533], ["Si", 0.6668, 0.166, 0.053], ["Si", 0.8343, 0.4998, 0.0538], ["Si", 0.9988, 0.8331, 0.0541], ["Si", 0.9996, 0.3323, 0.0531], ["C", 0.1667, 0.5, 0.0674], ["C", 0.3333, 0.8333, 0.0674], ["C", 0.1667, 1.0, 0.0674], ["C", 0.3333, 0.3333, 0.0674], ["C", 0.5, 0.6667, 0.0674], ["C", 0.5, 0.1667, 0.0674], ["C", 0.6667, 0.5, 0.0674], ["C", 0.8333, 0.8333, 0.0674], ["C", 0.6667, 1.0, 0.0674], ["C", 0.8333, 0.3333, 0.0674], ["C", 0.0, 0.6667, 0.0674], ["C", 0.0, 0.1667, 0.0674], ["Si", 0.1667, 0.5, 0.1081], ["Si", 0.3333, 0.8333, 0.1081], ["Si", 0.1667, 1.0, 0.1081], ["Si", 0.3333, 0.3333, 0.1081], ["Si", 0.5, 0.6667, 0.1081], ["Si", 0.5, 0.1667, 0.1081], ["Si", 0.6667, 0.5, 0.1081], ["Si", 0.8333, 0.8333, 0.1081], ["Si", 0.6667, 1.0, 0.1081], ["Si", 0.8333, 0.3333, 0.1081], ["Si", 0.0, 0.6667, 0.1081], ["Si", 0.0, 0.1667, 0.1081], ["C", 0.1667, 0.6667, 0.1216], ["C", 0.3333, 0.0, 0.1216], ["C", 0.1667, 0.1667, 0.1216], ["C", 0.3333, 0.5, 0.1216], ["C", 0.5, 0.8333, 0.1216], ["C", 0.5, 0.3333, 0.1216], ["C", 0.6667, 0.6667, 0.1216], ["C", 0.8333, 0.0, 0.1216], ["C", 0.6667, 0.1667, 0.1216], ["C", 0.8333, 0.5, 0.1216], ["C", 0.0, 0.8333, 0.1216], ["C", 0.0, 0.3333, 0.1216], ["Si", 0.1667, 0.6667, 0.1621], ["Si", 0.3333, 0.0, 0.1621], ["Si", 0.1667, 0.1667, 0.1621], ["Si", 0.3333, 0.5, 0.1621], ["Si", 0.5, 0.8333, 0.1621], ["Si", 0.5, 0.3333, 0.1621], ["Si", 0.6667, 0.6667, 0.1621], ["Si", 0.8333, 0.0, 0.1621], ["Si", 0.6667, 0.1667, 0.1621], ["Si", 0.8333, 0.5, 0.1621], ["Si", 0.0, 0.8333, 0.1621], ["Si", 0.0, 0.3333, 0.1621], ["C", 1.0, 0.5, 0.1755], ["C", 0.1667, 0.8333, 0.1755], ["C", 0.0, 0.0, 0.1755], ["C", 0.1667, 0.3333, 0.1755], ["C", 0.3333, 0.6667, 0.1755], ["C", 0.3333, 0.1667, 0.1755], ["C", 0.5, 0.5, 0.1755], ["C", 0.6667, 0.8333, 0.1755], ["C", 0.5, 1.0, 0.1755], ["C", 0.6667, 0.3333, 0.1755], ["C", 0.8333, 0.6667, 0.1755], ["C", 0.8333, 0.1667, 0.1755], ["Si", 1.0, 0.5, 0.2162], ["Si", 0.1667, 0.8333, 0.2162], ["Si", 0.0, 0.0, 0.2162], ["Si", 0.1667, 0.3333, 0.2162], ["Si", 0.3333, 0.6667, 0.2162], ["Si", 0.3333, 0.1667, 0.2162], ["Si", 0.5, 0.5, 0.2162], ["Si", 0.6667, 0.8333, 0.2162], ["Si", 0.5, 1.0, 0.2162], ["Si", 0.6667, 0.3333, 0.2162], ["Si", 0.8333, 0.6667, 0.2162], ["Si", 0.8333, 0.1667, 0.2162], ["C", 0.1667, 0.6667, 0.2297], ["C", 0.3333, 0.0, 0.2297], ["C", 0.1667, 0.1667, 0.2297], ["C", 0.3333, 0.5, 0.2297], ["C", 0.5, 0.8333, 0.2297], ["C", 0.5, 0.3333, 0.2297], ["C", 0.6667, 0.6667, 0.2297], ["C", 0.8333, 0.0, 0.2297], ["C", 0.6667, 0.1667, 0.2297], ["C", 0.8333, 0.5, 0.2297], ["C", 0.0, 0.8333, 0.2297], ["C", 0.0, 0.3333, 0.2297], ["H", 0.1667, 0.6667, 0.2527], ["H", 0.3333, 0.0, 0.2527], ["H", 0.1667, 0.1667, 0.2527], ["H", 0.3333, 0.5, 0.2527], ["H", 0.5, 0.8333, 0.2527], ["H", 0.5, 0.3333, 0.2527], ["H", 0.6667, 0.6667, 0.2527], ["H", 0.8333, 0.0, 0.2527], ["H", 0.6667, 0.1667, 0.2527], ["H", 0.8333, 0.5, 0.2527], ["H", 0.0, 0.8333, 0.2527], ["H", 0.0, 0.3333, 0.2527], ["O", 0.0569, 0.7096, 0.9199], ["O", 0.1669, 0.8601, 0.842], ["Sc", 0.1777, 0.1732, 0.6498], ["O", 0.5018, 0.6074, 0.7299], ["Sc", 0.8366, 0.3721, 0.7913], ["O", 0.4354, 0.2848, 0.7453], ["Sc", 0.0806, 0.2481, 0.8254], ["O", 0.8208, 0.3338, 0.6733], ["O", 0.1683, 0.045, 0.6836], ["O", 0.1809, 0.2867, 0.7844], ["O", 0.7453, 0.5542, 0.8466], ["Sc", 0.0678, 0.0562, 0.7702], ["O", 0.4616, 0.6729, 0.678], ["O", 0.2217, 0.3654, 0.9], ["Sc", 0.2245, 0.0503, 0.823], ["Sc", 0.4884, 0.7796, 0.8923], ["O", 0.0106, 0.5007, 0.6239], ["Sc", 0.3199, 0.4969, 0.9374], ["O", 0.817, 0.6544, 0.6239], ["Sc", 0.6531, 0.1792, 0.6495], ["O", 0.345, 0.3622, 0.6747], ["O", 0.3296, 0.7288, 0.8587], ["Ba", 0.3699, 0.8669, 0.6668], ["O", 0.9897, 0.1623, 0.6711], ["O", 0.1807, 0.4597, 0.8362], ["O", 0.3215, 0.1694, 0.6237], ["Sc", 0.9958, 0.3561, 0.6541], ["O", 0.042, 0.5821, 0.868], ["O", 0.1857, 0.3371, 0.9641], ["Sc", 0.0235, 0.8698, 0.9349], ["O", 0.3798, 0.018, 0.7297], ["Ba", 0.8494, 0.8247, 0.854], ["Sc", 0.4302, 0.6865, 0.7621], ["Sc", 0.881, 0.5282, 0.9425], ["O", 0.9153, 0.3871, 0.7537], ["O", 0.0214, 0.509, 0.9655], ["Sc", 0.8215, 0.4749, 0.8723], ["O", 0.422, 0.25, 0.8045], ["Sc", 0.1861, 0.8125, 0.8836], ["O", 0.8177, 0.8682, 0.688], ["Sc", 0.3588, 0.1641, 0.7067], ["O", 0.2244, 0.9951, 0.7821], ["Sc", 0.3079, 0.4813, 0.708], ["O", 0.6724, 0.9719, 0.903], ["O", 0.8434, 0.6694, 0.9646], ["Ba", 0.4841, 0.449, 0.8577], ["O", 0.1585, 0.2629, 0.7237], ["O", 0.5092, 0.0077, 0.6237], ["O", 0.813, 0.1419, 0.9624], ["Sc", 0.4323, 0.1221, 0.7684], ["Sc", 0.1542, 0.6606, 0.8257], ["Ba", 0.9964, 0.7734, 0.6595], ["O", 0.9981, 0.0034, 0.6255], ["O", 0.4989, 0.5024, 0.9637], ["Sc", 0.4016, 0.3845, 0.7793], ["O", 0.2742, 0.6336, 0.9129], ["O", 0.7256, 0.2588, 0.8683], ["O", 0.6445, 0.1735, 0.7767], ["Sc", 0.4742, 0.7476, 0.8252], ["O", 0.5067, 0.6127, 0.9114], ["O", 0.4649, 0.9714, 0.9644], ["Sc", 0.7233, 0.0371, 0.7803], ["O", 0.8803, 0.2305, 0.8128], ["O", 0.9873, 0.9975, 0.9635], ["O", 0.6581, 0.3262, 0.6226], ["Sc", 0.7911, 0.9746, 0.9378], ["O", 0.6489, 0.9911, 0.6784], ["Sc", 0.6201, 0.8028, 0.7059], ["O", 0.4886, 0.5112, 0.6222], ["O", 0.169, 0.3426, 0.6242], ["O", 0.1792, 0.4992, 0.6754], ["Sc", 0.7668, 0.1193, 0.8505], ["Ba", 0.1205, 0.7463, 0.7549], ["Sc", 0.1837, 0.5138, 0.8773], ["O", 0.6959, 0.3543, 0.9638], ["O", 0.9094, 0.1086, 0.756], ["Ba", 0.7054, 0.1869, 0.7189], ["O", 0.6704, 0.8408, 0.6237], ["Ba", 0.6295, 0.4715, 0.662], ["O", 0.323, 0.7441, 0.7955], ["Sc", 0.3429, 0.5132, 0.6491], ["O", 0.2297, 0.2064, 0.8501], ["O", 0.1289, 0.9821, 0.8991], ["Sc", 0.1269, 0.1632, 0.8863], ["Sc", 0.6666, 0.6354, 0.9346], ["O", 0.3698, 0.9066, 0.9065], ["O", 0.0227, 0.9256, 0.7376], ["O", 0.985, 0.5752, 0.8006], ["Sc", 0.0073, 0.0524, 0.7073], ["O", 0.0241, 0.0251, 0.8125], ["O", 0.5982, 0.8868, 0.7484], ["Sc", 0.0732, 0.3363, 0.7532], ["O", 0.6655, 0.8142, 0.964], ["O", 0.4763, 0.593, 0.7958], ["Ba", 0.5902, 0.154, 0.9222], ["O", 0.5736, 0.7224, 0.8585], ["O", 0.7376, 0.4978, 0.9106], ["Sc", 0.8055, 0.9858, 0.652], ["O", 0.336, 0.66, 0.9662], ["O", 0.1852, 0.8291, 0.6243], ["O", 0.8275, 0.1684, 0.625], ["O", 0.6522, 0.9504, 0.8202], ["O", 0.5155, 0.1897, 0.6801], ["O", 0.2339, 0.5471, 0.7432], ["Sc", 0.2804, 0.7861, 0.9424], ["O", 0.1649, 0.856, 0.9666], ["O", 0.955, 0.1424, 0.8641], ["O", 0.8314, 0.8252, 0.9172]]}, "definitions": "The barrier for holes is the channel's valence edge less the insulator's, and that for electrons is the insulator's conduction edge less the channel's. By our own rule, the glass's valence edge passes over one filled level for every 20 anions, which in oxides usually puts it 0.2 to 0.7 eV under the highest, and with nitrogen can put it further. Its conduction edge passes over up to as many empty levels that are spread over fewer than ten atoms.", "run_times": ["r²SCAN and HSE06 on the channel's crystal (8 atoms): 8 s on 16 vCPUs (Intel Xeon).", "melt, quench and vibrations of the glass with PET-MAD, 6 runs (108 atoms): 1,109 to 1,247 s each on 4 vCPUs (Intel Xeon).", "r²SCAN relaxation of the glass in the DFT code, 6 runs (108 atoms): 198 to 375 s each on 16 vCPUs (AMD EPYC, Intel Xeon).", "levels of the glass in the DFT code, once with HSE06 and twice with dielectric-dependent PBE0, 6 runs (108 atoms): 497 to 1,147 s each on 16 vCPUs (Intel Xeon).", "melt and quench of the insulator on the channel with PET-MAD, 10 runs (276 atoms): 620 to 1,332 s each on 16 vCPUs (AMD EPYC, Intel Xeon).", "r²SCAN relaxation of the stack in the DFT code, 10 runs (372 atoms): 246 to 1,023 s each on 16 vCPUs (AMD EPYC, Intel Xeon)."]}